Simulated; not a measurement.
{"material": "amorphous Al₀.₉Y₀.₁O₀.₉₁N₀.₃₉ on GaN", "family": "amorphous insulators on GaN and silicon carbide", "design": {"channel": "GaN", "host": "Al", "guest": "Y", "share": 0.1, "nitrogen": 0.3}, "what": "one periodic stack of amorphous Al₀.₉Y₀.₁O₀.₉₁N₀.₃₉ and GaN(0001), with two interfaces", "formula": "Al54Ga120Y6H18N146O60", "method": "Quenched from the melt with the learned potential PET-MAD, and partly relaxed in r²SCAN with the channel's inner planes held. The barriers use this stack's line-up, HSE06 edges for the channel, and dielectric-dependent PBE0 edges for the vibrating glass. The channel is two mirrored halves, whose backs are capped with hydrogen and face each other across a gap.", "check_against_measurements": {"summary": "Barriers for holes were compared with 18 photoemission values from three groups, mostly of simple oxides on GaN. A change of insulator within one group's values was 0.63 eV off, against 1.03 eV for predicting no change, but among the metal oxides alone it was hardly better than predicting no change. Barriers for electrons failed the same check (1.6 eV off, no better than no change), and oxynitrides, the interface's own dipole and the other properties are unchecked.", "properties": {"barrier for holes": {"bar": "missed, with an error in a change of 0.63 eV, where 0.5 was allowed and predicting no change gives 1.03", "least_change_taken_as_resolved": "0.65 eV"}}, "failed": {"barrier for electrons": "an error in a change of 1.63 eV, against a bar of 0.50 and 1.60 for predicting no change"}}, "known_limit": "Against 12 measured cases on GaN and SiC, ten of this method's conduction edges were within about 0.8 eV, as often high as low. MgO's was about 3 eV too low, and that of an oxide of Al and Ti 1.5 eV too high. So a change in the barrier for electrons between insulators was no better than predicting none.", "caveats": ["By our own rule, a cell is partly crystallised if its cations' strongest Bragg peak is over half a perfect crystal's. Glassy ones have 0.15 to 0.4 of it, and some lie between.", "The hybrid's gaps of these glasses can miss those of real films by about 2 eV either way. Silica's is 9.9 eV against a measured 8.9 (Afanas'ev and Stesmans, 2000), and MgO's barriers on GaN are 2.3 eV for holes and 0.1 for electrons, against a measured 1.2 and 2.8 (Supardan and colleagues, 2019)."], "against_photoemission": "This very pair wasn't compared. In the check's Al₂O₃ on GaN, the insulator's conduction edge over the channel's valence edge is 0.13 eV above the median of 3 series of measurements (whose values span 0.8 eV), and the barrier for holes is within 0.1 eV of the median of 2 series of measurements (whose values span 0.8 eV). Nitrogen moves the valence edge, and this design may miss by another amount.", "quench_ps": 13.8, "partly_crystallised": false, "strongest_bragg_peak_of_the_cations": 0.214, "barriers_ev": {"electrons": 2.068, "holes": 0.026}, "r2scan_gap_at_one_k_point_ev": 0.696, "largest_force_left_ev_angstrom": 0.051, "structure_from_learned_potential": {"lattice_angstrom": [[9.567, 5.524, 0.0], [-9.567, 5.524, 0.0], [0.0, 0.0, 47.737]], "sites_fractional": [["Ga", 0.0035, 0.5054, 0.5893], ["Ga", 0.1643, 0.8288, 0.5855], ["Ga", 0.9963, 0.9994, 0.5874], ["Ga", 0.1609, 0.333, 0.5864], ["Ga", 0.3343, 0.664, 0.5912], ["Ga", 0.3366, 0.1687, 0.5847], ["Ga", 0.4941, 0.4961, 0.5875], ["Ga", 0.6701, 0.8402, 0.5895], ["Ga", 0.4837, 0.9855, 0.5904], ["Ga", 0.6704, 0.3426, 0.5861], ["Ga", 0.8313, 0.6671, 0.5806], ["Ga", 0.8355, 0.1679, 0.5864], ["N", 0.1707, 0.6662, 0.5744], ["N", 0.3287, 0.9969, 0.5732], ["N", 0.1646, 0.1654, 0.5748], ["N", 0.3309, 0.4993, 0.5741], ["N", 0.4995, 0.8299, 0.5755], ["N", 0.5029, 0.3372, 0.5728], ["N", 0.6633, 0.6676, 0.576], ["N", 0.8326, 0.999, 0.5731], ["N", 0.6584, 0.1638, 0.5768], ["N", 0.8386, 0.5047, 0.5731], ["N", 0.9986, 0.8338, 0.5737], ["N", 0.998, 0.3385, 0.5731], ["Ga", 0.1677, 0.6655, 0.5337], ["Ga", 0.334, 0.9995, 0.5328], ["Ga", 0.1661, 0.1668, 0.5332], ["Ga", 0.3327, 0.5007, 0.5335], ["Ga", 0.4992, 0.8326, 0.5343], ["Ga", 0.5007, 0.3343, 0.5325], ["Ga", 0.6641, 0.6671, 0.533], ["Ga", 0.8328, 0.9996, 0.5329], ["Ga", 0.6646, 0.165, 0.5344], ["Ga", 0.8348, 0.499, 0.5321], ["Ga", 0.0017, 0.8352, 0.5322], ["Ga", 0.9998, 0.3343, 0.5329], ["N", 0.0, 0.5, 0.5199], ["N", 0.1667, 0.8333, 0.5199], ["N", 0.0, 0.0, 0.5199], ["N", 0.1667, 0.3333, 0.5199], ["N", 0.3333, 0.6667, 0.5199], ["N", 0.3333, 0.1667, 0.5199], ["N", 0.5, 0.5, 0.5199], ["N", 0.6667, 0.8333, 0.5199], ["N", 0.5, 0.0, 0.5199], ["N", 0.6667, 0.3333, 0.5199], ["N", 0.8333, 0.6667, 0.5199], ["N", 0.8333, 0.1667, 0.5199], ["Ga", 0.0, 0.5, 0.4789], ["Ga", 0.1667, 0.8333, 0.4789], ["Ga", 0.0, 0.0, 0.4789], ["Ga", 0.1667, 0.3333, 0.4789], ["Ga", 0.3333, 0.6667, 0.4789], ["Ga", 0.3333, 0.1667, 0.4789], ["Ga", 0.5, 0.5, 0.4789], ["Ga", 0.6667, 0.8333, 0.4789], ["Ga", 0.5, 0.0, 0.4789], ["Ga", 0.6667, 0.3333, 0.4789], ["Ga", 0.8333, 0.6667, 0.4789], ["Ga", 0.8333, 0.1667, 0.4789], ["N", 0.1667, 0.6667, 0.4655], ["N", 0.3333, 1.0, 0.4655], ["N", 0.1667, 0.1667, 0.4655], ["N", 0.3333, 0.5, 0.4655], ["N", 0.5, 0.8333, 0.4655], ["N", 0.5, 0.3333, 0.4655], ["N", 0.6667, 0.6667, 0.4655], ["N", 0.8333, 1.0, 0.4655], ["N", 0.6667, 0.1667, 0.4655], ["N", 0.8333, 0.5, 0.4655], ["N", 0.0, 0.8333, 0.4655], ["N", 1.0, 0.3333, 0.4655], ["Ga", 0.1667, 0.6667, 0.4245], ["Ga", 0.3333, 1.0, 0.4245], ["Ga", 0.1667, 0.1667, 0.4245], ["Ga", 0.3333, 0.5, 0.4245], ["Ga", 0.5, 0.8333, 0.4245], ["Ga", 0.5, 0.3333, 0.4245], ["Ga", 0.6667, 0.6667, 0.4245], ["Ga", 0.8333, 1.0, 0.4245], ["Ga", 0.6667, 0.1667, 0.4245], ["Ga", 0.8333, 0.5, 0.4245], ["Ga", 0.0, 0.8333, 0.4245], ["Ga", 1.0, 0.3333, 0.4245], ["N", 0.0, 0.5, 0.4111], ["N", 0.1667, 0.8333, 0.4111], ["N", 0.0, 0.0, 0.4111], ["N", 0.1667, 0.3333, 0.4111], ["N", 0.3333, 0.6667, 0.4111], ["N", 0.3333, 0.1667, 0.4111], ["N", 0.5, 0.5, 0.4111], ["N", 0.6667, 0.8333, 0.4111], ["N", 0.5, 0.0, 0.4111], ["N", 0.6667, 0.3333, 0.4111], ["N", 0.8333, 0.6667, 0.4111], ["N", 0.8333, 0.1667, 0.4111], ["Ga", 0.0, 0.5, 0.3701], ["Ga", 0.1667, 0.8333, 0.3701], ["Ga", 0.0, 0.0, 0.3701], ["Ga", 0.1667, 0.3333, 0.3701], ["Ga", 0.3333, 0.6667, 0.3701], ["Ga", 0.3333, 0.1667, 0.3701], ["Ga", 0.5, 0.5, 0.3701], ["Ga", 0.6667, 0.8333, 0.3701], ["Ga", 0.5, 0.0, 0.3701], ["Ga", 0.6667, 0.3333, 0.3701], ["Ga", 0.8333, 0.6667, 0.3701], ["Ga", 0.8333, 0.1667, 0.3701], ["N", 0.1667, 0.6667, 0.3567], ["N", 0.3333, 1.0, 0.3567], ["N", 0.1667, 0.1667, 0.3567], ["N", 0.3333, 0.5, 0.3567], ["N", 0.5, 0.8333, 0.3567], ["N", 0.5, 0.3333, 0.3567], ["N", 0.6667, 0.6667, 0.3567], ["N", 0.8333, 1.0, 0.3567], ["N", 0.6667, 0.1667, 0.3567], ["N", 0.8333, 0.5, 0.3567], ["N", 0.0, 0.8333, 0.3567], ["N", 1.0, 0.3333, 0.3567], ["H", 0.3333, 1.0, 0.3354], ["H", 0.1667, 0.1667, 0.3354], ["H", 0.3333, 0.5, 0.3354], ["H", 0.5, 0.8333, 0.3354], ["H", 0.6667, 0.6667, 0.3354], ["H", 0.6667, 0.1667, 0.3354], ["H", 0.8333, 0.5, 0.3354], ["H", 0.0, 0.8333, 0.3354], ["H", 1.0, 0.3333, 0.3354], ["Ga", 0.0014, 0.4993, 0.9971], ["Ga", 0.1739, 0.8337, 0.9997], ["Ga", 0.0063, 0.0069, 0.0021], ["Ga", 0.166, 0.3329, 0.0018], ["Ga", 0.3348, 0.6668, 0.0002], ["Ga", 0.3349, 0.1654, 0.002], ["Ga", 0.5042, 0.5089, 0.9995], ["Ga", 0.6704, 0.8362, 0.0012], ["Ga", 0.5071, 0.0035, 0.999], ["Ga", 0.6717, 0.3373, 0.006], ["Ga", 0.8443, 0.6817, 0.9974], ["Ga", 0.8406, 0.1718, 0.0003], ["N", 0.1671, 0.666, 0.0134], ["N", 0.3392, 0.0007, 0.0138], ["N", 0.1734, 0.1713, 0.0153], ["N", 0.3356, 0.5, 0.0136], ["N", 0.5025, 0.8343, 0.0134], ["N", 0.5032, 0.3385, 0.0122], ["N", 0.6749, 0.6709, 0.013], ["N", 0.8362, 0.0031, 0.0141], ["N", 0.6726, 0.171, 0.0141], ["N", 0.8366, 0.5093, 0.0116], ["N", 0.0086, 0.8376, 0.013], ["N", 0.0015, 0.3359, 0.0143], ["Ga", 0.1666, 0.6663, 0.054], ["Ga", 0.3338, 0.999, 0.0545], ["Ga", 0.1673, 0.1674, 0.0554], ["Ga", 0.3334, 0.5002, 0.0544], ["Ga", 0.4998, 0.8331, 0.0543], ["Ga", 0.4992, 0.3343, 0.0548], ["Ga", 0.6684, 0.6674, 0.0542], ["Ga", 0.8336, 0.0006, 0.0548], ["Ga", 0.6672, 0.1654, 0.0552], ["Ga", 0.8365, 0.5036, 0.0541], ["Ga", 0.0014, 0.8334, 0.0542], ["Ga", 1.0, 0.334, 0.0546], ["N", 0.0, 0.5, 0.0678], ["N", 0.1667, 0.8333, 0.0678], ["N", 0.0, 0.0, 0.0678], ["N", 0.1667, 0.3333, 0.0678], ["N", 0.3333, 0.6667, 0.0678], ["N", 0.3333, 0.1667, 0.0678], ["N", 0.5, 0.5, 0.0678], ["N", 0.6667, 0.8333, 0.0678], ["N", 0.5, 0.0, 0.0678], ["N", 0.6667, 0.3333, 0.0678], ["N", 0.8333, 0.6667, 0.0678], ["N", 0.8333, 0.1667, 0.0678], ["Ga", 0.0, 0.5, 0.1088], ["Ga", 0.1667, 0.8333, 0.1088], ["Ga", 0.0, 0.0, 0.1088], ["Ga", 0.1667, 0.3333, 0.1088], ["Ga", 0.3333, 0.6667, 0.1088], ["Ga", 0.3333, 0.1667, 0.1088], ["Ga", 0.5, 0.5, 0.1088], ["Ga", 0.6667, 0.8333, 0.1088], ["Ga", 0.5, 0.0, 0.1088], ["Ga", 0.6667, 0.3333, 0.1088], ["Ga", 0.8333, 0.6667, 0.1088], ["Ga", 0.8333, 0.1667, 0.1088], ["N", 0.1667, 0.6667, 0.1222], ["N", 0.3333, 1.0, 0.1222], ["N", 0.1667, 0.1667, 0.1222], ["N", 0.3333, 0.5, 0.1222], ["N", 0.5, 0.8333, 0.1222], ["N", 0.5, 0.3333, 0.1222], ["N", 0.6667, 0.6667, 0.1222], ["N", 0.8333, 1.0, 0.1222], ["N", 0.6667, 0.1667, 0.1222], ["N", 0.8333, 0.5, 0.1222], ["N", 0.0, 0.8333, 0.1222], ["N", 1.0, 0.3333, 0.1222], ["Ga", 0.1667, 0.6667, 0.1632], ["Ga", 0.3333, 1.0, 0.1632], ["Ga", 0.1667, 0.1667, 0.1632], ["Ga", 0.3333, 0.5, 0.1632], ["Ga", 0.5, 0.8333, 0.1632], ["Ga", 0.5, 0.3333, 0.1632], ["Ga", 0.6667, 0.6667, 0.1632], ["Ga", 0.8333, 1.0, 0.1632], ["Ga", 0.6667, 0.1667, 0.1632], ["Ga", 0.8333, 0.5, 0.1632], ["Ga", 0.0, 0.8333, 0.1632], ["Ga", 1.0, 0.3333, 0.1632], ["N", 0.0, 0.5, 0.1766], ["N", 0.1667, 0.8333, 0.1766], ["N", 0.0, 0.0, 0.1766], ["N", 0.1667, 0.3333, 0.1766], ["N", 0.3333, 0.6667, 0.1766], ["N", 0.3333, 0.1667, 0.1766], ["N", 0.5, 0.5, 0.1766], ["N", 0.6667, 0.8333, 0.1766], ["N", 0.5, 0.0, 0.1766], ["N", 0.6667, 0.3333, 0.1766], ["N", 0.8333, 0.6667, 0.1766], ["N", 0.8333, 0.1667, 0.1766], ["Ga", 0.0, 0.5, 0.2176], ["Ga", 0.1667, 0.8333, 0.2176], ["Ga", 0.0, 0.0, 0.2176], ["Ga", 0.1667, 0.3333, 0.2176], ["Ga", 0.3333, 0.6667, 0.2176], ["Ga", 0.3333, 0.1667, 0.2176], ["Ga", 0.5, 0.5, 0.2176], ["Ga", 0.6667, 0.8333, 0.2176], ["Ga", 0.5, 0.0, 0.2176], ["Ga", 0.6667, 0.3333, 0.2176], ["Ga", 0.8333, 0.6667, 0.2176], ["Ga", 0.8333, 0.1667, 0.2176], ["N", 0.1667, 0.6667, 0.231], ["N", 0.3333, 1.0, 0.231], ["N", 0.1667, 0.1667, 0.231], ["N", 0.3333, 0.5, 0.231], ["N", 0.5, 0.8333, 0.231], ["N", 0.5, 0.3333, 0.231], ["N", 0.6667, 0.6667, 0.231], ["N", 0.8333, 1.0, 0.231], ["N", 0.6667, 0.1667, 0.231], ["N", 0.8333, 0.5, 0.231], ["N", 0.0, 0.8333, 0.231], ["N", 1.0, 0.3333, 0.231], ["H", 0.3333, 1.0, 0.2524], ["H", 0.1667, 0.1667, 0.2524], ["H", 0.3333, 0.5, 0.2524], ["H", 0.5, 0.8333, 0.2524], ["H", 0.6667, 0.6667, 0.2524], ["H", 0.6667, 0.1667, 0.2524], ["H", 0.8333, 0.5, 0.2524], ["H", 0.0, 0.8333, 0.2524], ["H", 1.0, 0.3333, 0.2524], ["O", 0.146, 0.3394, 0.6252], ["Al", 0.3048, 0.9982, 0.6399], ["Al", 0.4817, 0.3347, 0.7584], ["O", 0.6737, 0.1879, 0.888], ["Al", 0.169, 0.6296, 0.6485], ["O", 0.5325, 0.2414, 0.667], ["N", 0.2516, 0.4473, 0.8689], ["O", 0.483, 0.9632, 0.802], ["O", 0.7223, 0.6945, 0.8149], ["O", 0.6803, 0.6332, 0.9118], ["O", 0.9925, 0.8274, 0.7663], ["N", 0.8492, 0.2172, 0.8442], ["N", 0.5231, 0.0197, 0.9596], ["Al", 0.8833, 0.7951, 0.7394], ["Al", 0.6418, 0.6424, 0.7812], ["N", 0.8533, 0.1713, 0.6247], ["Al", 0.3552, 0.0044, 0.9502], ["O", 0.0932, 0.4537, 0.8215], ["Al", 0.0399, 0.6664, 0.7113], ["Al", 0.2756, 0.8133, 0.8802], ["Al", 0.0282, 0.8611, 0.6448], ["O", 0.876, 0.5267, 0.8292], ["Al", 0.575, 0.1064, 0.7371], ["O", 0.334, 0.2346, 0.8747], ["O", 0.0258, 0.1107, 0.8022], ["O", 0.7123, 0.6709, 0.7475], ["O", 0.8383, 0.1653, 0.961], ["N", 0.4913, 0.3425, 0.719], ["Al", 0.7815, 0.7577, 0.8866], ["O", 0.9676, 0.4318, 0.8798], ["Al", 0.3565, 0.463, 0.7992], ["N", 0.0036, 0.4877, 0.9587], ["N", 0.5732, 0.2365, 0.8188], ["N", 0.1749, 0.0067, 0.6626], ["N", 0.5926, 0.6424, 0.689], ["O", 0.1639, 0.4665, 0.9236], ["O", 0.6921, 0.8687, 0.6285], ["Al", 0.8133, 0.179, 0.6874], ["Al", 0.2228, 0.2779, 0.8548], ["Al", 0.1657, 0.6436, 0.9451], ["Y", 0.6082, 0.069, 0.8422], ["Al", 0.1499, 0.8334, 0.7708], ["O", 0.7508, 0.4777, 0.6817], ["Al", 0.7616, 0.6431, 0.6833], ["N", 0.0038, 0.5127, 0.6294], ["Al", 0.6249, 0.3175, 0.6988], ["Al", 0.7084, 0.3091, 0.7887], ["N", 0.9589, 0.1291, 0.6768], ["O", 0.1694, 0.4855, 0.6697], ["N", 0.4655, 0.9029, 0.8764], ["O", 0.014, 0.2506, 0.7343], ["N", 0.1869, 0.6663, 0.856], ["Al", 0.7633, 0.5905, 0.8391], ["Al", 0.3082, 0.8587, 0.709], ["Al", 0.9412, 0.131, 0.8301], ["Y", 0.0891, 0.7683, 0.8334], ["N", 0.2426, 0.9931, 0.7943], ["O", 0.1993, 0.7021, 0.9099], ["O", 0.3778, 0.7405, 0.7043], ["O", 0.2097, 0.9244, 0.869], ["O", 0.8511, 0.7435, 0.958], ["Al", 0.4371, 0.0893, 0.7941], ["Al", 0.6043, 0.7477, 0.8313], ["O", 0.3721, 0.1687, 0.6224], ["O", 0.5628, 0.7452, 0.7725], ["Y", 0.6451, 0.1635, 0.6397], ["Al", 0.5379, 0.8043, 0.894], ["Al", 0.0118, 0.3309, 0.9442], ["O", 0.0406, 0.1299, 0.8608], ["O", 0.2124, 0.4511, 0.7749], ["O", 0.6812, 0.8509, 0.9616], ["N", 0.2795, 0.2297, 0.7585], ["Al", 0.8527, 0.2499, 0.8842], ["Y", 0.5172, 0.811, 0.6561], ["O", 0.5161, 0.5615, 0.9621], ["O", 0.1564, 0.1258, 0.7109], ["O", 0.0362, 0.0329, 0.9648], ["N", 0.3309, 0.6435, 0.6312], ["Y", 0.6115, 0.7902, 0.7276], ["O", 0.153, 0.8317, 0.6246], ["Al", 0.6793, 0.0061, 0.9504], ["Al", 0.1944, 0.1364, 0.7937], ["Al", 0.9457, 0.4209, 0.8422], ["O", 0.4472, 0.645, 0.9121], ["Al", 0.9079, 0.3421, 0.738], ["O", 0.1268, 0.684, 0.79], ["O", 0.5929, 0.4731, 0.8507], ["Al", 0.1639, 0.1595, 0.6737], ["O", 0.2035, 0.8326, 0.96], ["Al", 0.2644, 0.0711, 0.8913], ["O", 0.6977, 0.3834, 0.6245], ["Al", 0.1981, 0.3359, 0.7471], ["N", 0.4507, 0.9631, 0.6305], ["O", 0.458, 0.4596, 0.6253], ["O", 0.9095, 0.7137, 0.7089], ["N", 0.5544, 0.213, 0.7647], ["N", 0.4048, 0.0415, 0.7177], ["Al", 0.9999, 0.0883, 0.8974], ["O", 0.6425, 0.9579, 0.9152], ["O", 0.8749, 0.9075, 0.9078], ["O", 0.8772, 0.7269, 0.8615], ["N", 0.5223, 0.4578, 0.7872], ["O", 0.8533, 0.9292, 0.7258], ["Al", 0.9834, 0.0945, 0.7149], ["O", 0.878, 0.6898, 0.6518], ["Al", 0.9924, 0.3363, 0.6417], ["O", 0.3131, 0.6418, 0.9619], ["O", 0.0469, 0.5097, 0.7201], ["O", 0.6436, 0.7718, 0.8687], ["Al", 0.215, 0.2002, 0.9451], ["O", 0.9445, 0.2065, 0.9098], ["Al", 0.0759, 0.5019, 0.7871], ["O", 0.1719, 0.7873, 0.7344], ["Al", 0.6724, 0.6923, 0.946], ["O", 0.682, 0.9267, 0.8183], ["Al", 0.8527, 0.0246, 0.6425], ["O", 0.3861, 0.049, 0.9137], ["O", 0.322, 0.1401, 0.9632], ["Al", 0.5821, 0.9025, 0.7857], ["N", 0.3008, 0.2922, 0.8195], ["O", 0.1452, 0.3038, 0.9632], ["Al", 0.1533, 0.5292, 0.8895], ["Al", 0.9789, 0.9107, 0.9385], ["O", 0.6731, 0.0248, 0.6729], ["O", 0.6085, 0.9758, 0.7507], ["Al", 0.3209, 0.1529, 0.7245], ["O", 0.1585, 0.7203, 0.6812], ["N", 0.4238, 0.6214, 0.8213], ["Al", 0.4951, 0.3508, 0.8235], ["N", 0.739, 0.2394, 0.7165], ["N", 0.3255, 0.3401, 0.6691], ["Al", 0.2629, 0.5685, 0.8403], ["Al", 0.2205, 0.5552, 0.7041], ["Al", 0.4408, 0.4571, 0.699], ["O", 0.2999, 0.4646, 0.7198], ["Al", 0.3012, 0.4608, 0.6437], ["Al", 0.5408, 0.0404, 0.9043], ["N", 0.8888, 0.3828, 0.7744], ["O", 0.8544, 0.3255, 0.6653], ["Y", 0.4603, 0.4648, 0.89], ["N", 0.1334, 0.0654, 0.9162], ["Al", 0.8402, 0.4857, 0.6487], ["Al", 0.342, 0.5228, 0.9398], ["O", 0.3424, 0.3642, 0.9283], ["O", 0.962, 0.9607, 0.6259], ["Al", 0.4486, 0.3144, 0.646]]}, "structure_after_r2scan": {"lattice_angstrom": [[9.567, 5.524, 0.0], [-9.567, 5.524, 0.0], [0.0, 0.0, 47.737]], "sites_fractional": [["Ga", 0.0031, 0.5048, 0.5896], ["Ga", 0.1629, 0.8283, 0.5855], ["Ga", 0.9942, 0.998, 0.5878], ["Ga", 0.16, 0.332, 0.5866], ["Ga", 0.3337, 0.6626, 0.5916], ["Ga", 0.3357, 0.1674, 0.5849], ["Ga", 0.4928, 0.4938, 0.588], ["Ga", 0.6689, 0.8391, 0.5896], ["Ga", 0.4813, 0.9832, 0.5909], ["Ga", 0.6699, 0.3408, 0.5865], ["Ga", 0.8303, 0.6661, 0.5818], ["Ga", 0.8344, 0.1667, 0.5867], ["N", 0.1702, 0.6657, 0.5746], ["N", 0.3278, 0.9961, 0.5731], ["N", 0.1635, 0.1643, 0.575], ["N", 0.3302, 0.4979, 0.5743], ["N", 0.4985, 0.8288, 0.5755], ["N", 0.5023, 0.3358, 0.573], ["N", 0.662, 0.666, 0.5761], ["N", 0.8316, 0.9978, 0.5731], ["N", 0.6576, 0.1625, 0.5765], ["N", 0.8379, 0.5042, 0.5733], ["N", 0.9968, 0.8329, 0.5736], ["N", 0.9976, 0.3377, 0.5732], ["Ga", 0.1678, 0.6654, 0.5339], ["Ga", 0.3339, 0.9994, 0.5329], ["Ga", 0.1658, 0.1666, 0.5335], ["Ga", 0.3326, 0.5006, 0.5338], ["Ga", 0.4991, 0.8325, 0.5346], ["Ga", 0.5007, 0.3342, 0.5328], ["Ga", 0.6642, 0.667, 0.5335], ["Ga", 0.8327, 0.9995, 0.5331], ["Ga", 0.6643, 0.1647, 0.5347], ["Ga", 0.8349, 0.4994, 0.5325], ["Ga", 0.001, 0.8348, 0.5325], ["Ga", 0.9997, 0.3343, 0.5332], ["N", 0.0, 0.5, 0.5199], ["N", 0.1667, 0.8333, 0.5199], ["N", 0.0, 0.0, 0.5199], ["N", 0.1667, 0.3333, 0.5199], ["N", 0.3333, 0.6667, 0.5199], ["N", 0.3333, 0.1667, 0.5199], ["N", 0.5, 0.5, 0.5199], ["N", 0.6667, 0.8333, 0.5199], ["N", 0.5, 0.0, 0.5199], ["N", 0.6667, 0.3333, 0.5199], ["N", 0.8333, 0.6667, 0.5199], ["N", 0.8333, 0.1667, 0.5199], ["Ga", 0.0, 0.5, 0.4789], ["Ga", 0.1667, 0.8333, 0.4789], ["Ga", 0.0, 0.0, 0.4789], ["Ga", 0.1667, 0.3333, 0.4789], ["Ga", 0.3333, 0.6667, 0.4789], ["Ga", 0.3333, 0.1667, 0.4789], ["Ga", 0.5, 0.5, 0.4789], ["Ga", 0.6667, 0.8333, 0.4789], ["Ga", 0.5, 0.0, 0.4789], ["Ga", 0.6667, 0.3333, 0.4789], ["Ga", 0.8333, 0.6667, 0.4789], ["Ga", 0.8333, 0.1667, 0.4789], ["N", 0.1667, 0.6667, 0.4655], ["N", 0.3333, 1.0, 0.4655], ["N", 0.1667, 0.1667, 0.4655], ["N", 0.3333, 0.5, 0.4655], ["N", 0.5, 0.8333, 0.4655], ["N", 0.5, 0.3333, 0.4655], ["N", 0.6667, 0.6667, 0.4655], ["N", 0.8333, 1.0, 0.4655], ["N", 0.6667, 0.1667, 0.4655], ["N", 0.8333, 0.5, 0.4655], ["N", 0.0, 0.8333, 0.4655], ["N", 1.0, 0.3333, 0.4655], ["Ga", 0.1667, 0.6667, 0.4245], ["Ga", 0.3333, 1.0, 0.4245], ["Ga", 0.1667, 0.1667, 0.4245], ["Ga", 0.3333, 0.5, 0.4245], ["Ga", 0.5, 0.8333, 0.4245], ["Ga", 0.5, 0.3333, 0.4245], ["Ga", 0.6667, 0.6667, 0.4245], ["Ga", 0.8333, 1.0, 0.4245], ["Ga", 0.6667, 0.1667, 0.4245], ["Ga", 0.8333, 0.5, 0.4245], ["Ga", 0.0, 0.8333, 0.4245], ["Ga", 1.0, 0.3333, 0.4245], ["N", 0.0, 0.5, 0.4111], ["N", 0.1667, 0.8333, 0.4111], ["N", 0.0, 0.0, 0.4111], ["N", 0.1667, 0.3333, 0.4111], ["N", 0.3333, 0.6667, 0.4111], ["N", 0.3333, 0.1667, 0.4111], ["N", 0.5, 0.5, 0.4111], ["N", 0.6667, 0.8333, 0.4111], ["N", 0.5, 0.0, 0.4111], ["N", 0.6667, 0.3333, 0.4111], ["N", 0.8333, 0.6667, 0.4111], ["N", 0.8333, 0.1667, 0.4111], ["Ga", 0.0, 0.5, 0.3701], ["Ga", 0.1667, 0.8333, 0.3701], ["Ga", 0.0, 0.0, 0.3701], ["Ga", 0.1667, 0.3333, 0.3701], ["Ga", 0.3333, 0.6667, 0.3701], ["Ga", 0.3333, 0.1667, 0.3701], ["Ga", 0.5, 0.5, 0.3701], ["Ga", 0.6667, 0.8333, 0.3701], ["Ga", 0.5, 0.0, 0.3701], ["Ga", 0.6667, 0.3333, 0.3701], ["Ga", 0.8333, 0.6667, 0.3701], ["Ga", 0.8333, 0.1667, 0.3701], ["N", 0.1667, 0.6667, 0.3567], ["N", 0.3333, 1.0, 0.3567], ["N", 0.1667, 0.1667, 0.3567], ["N", 0.3333, 0.5, 0.3567], ["N", 0.5, 0.8333, 0.3567], ["N", 0.5, 0.3333, 0.3567], ["N", 0.6667, 0.6667, 0.3567], ["N", 0.8333, 1.0, 0.3567], ["N", 0.6667, 0.1667, 0.3567], ["N", 0.8333, 0.5, 0.3567], ["N", 0.0, 0.8333, 0.3567], ["N", 1.0, 0.3333, 0.3567], ["H", 0.3333, 1.0, 0.3354], ["H", 0.1667, 0.1667, 0.3354], ["H", 0.3333, 0.5, 0.3354], ["H", 0.5, 0.8333, 0.3354], ["H", 0.6667, 0.6667, 0.3354], ["H", 0.6667, 0.1667, 0.3354], ["H", 0.8333, 0.5, 0.3354], ["H", 0.0, 0.8333, 0.3354], ["H", 1.0, 0.3333, 0.3354], ["Ga", 0.9986, 0.4962, 0.997], ["Ga", 0.1712, 0.8322, 0.9992], ["Ga", 0.004, 0.0043, 0.0019], ["Ga", 0.1632, 0.3301, 0.0013], ["Ga", 0.3318, 0.6646, 0.9997], ["Ga", 0.3327, 0.1633, 0.0015], ["Ga", 0.5018, 0.5074, 0.9994], ["Ga", 0.6683, 0.834, 0.001], ["Ga", 0.504, 0.0016, 0.9987], ["Ga", 0.6699, 0.3356, 0.0053], ["Ga", 0.8418, 0.6798, 0.9974], ["Ga", 0.838, 0.1693, 0.0], ["N", 0.1651, 0.6644, 0.0132], ["N", 0.3372, 0.9994, 0.0138], ["N", 0.1715, 0.1693, 0.0152], ["N", 0.3328, 0.4979, 0.0135], ["N", 0.5, 0.8319, 0.0133], ["N", 0.5013, 0.3368, 0.0121], ["N", 0.6725, 0.6691, 0.0132], ["N", 0.8343, 0.0012, 0.0141], ["N", 0.6707, 0.1695, 0.014], ["N", 0.8347, 0.5077, 0.0118], ["N", 0.0062, 0.8356, 0.0132], ["N", 0.9994, 0.333, 0.0143], ["Ga", 0.1664, 0.6663, 0.0537], ["Ga", 0.3335, 0.9988, 0.0542], ["Ga", 0.1671, 0.1674, 0.0551], ["Ga", 0.3328, 0.4999, 0.0542], ["Ga", 0.4994, 0.8328, 0.054], ["Ga", 0.4989, 0.3341, 0.0545], ["Ga", 0.6682, 0.6673, 0.054], ["Ga", 0.8334, 0.0004, 0.0546], ["Ga", 0.6671, 0.1653, 0.0549], ["Ga", 0.836, 0.5034, 0.0539], ["Ga", 0.0011, 0.8331, 0.054], ["Ga", 0.9998, 0.3336, 0.0544], ["N", 0.0, 0.5, 0.0678], ["N", 0.1667, 0.8333, 0.0678], ["N", 0.0, 0.0, 0.0678], ["N", 0.1667, 0.3333, 0.0678], ["N", 0.3333, 0.6667, 0.0678], ["N", 0.3333, 0.1667, 0.0678], ["N", 0.5, 0.5, 0.0678], ["N", 0.6667, 0.8333, 0.0678], ["N", 0.5, 0.0, 0.0678], ["N", 0.6667, 0.3333, 0.0678], ["N", 0.8333, 0.6667, 0.0678], ["N", 0.8333, 0.1667, 0.0678], ["Ga", 0.0, 0.5, 0.1088], ["Ga", 0.1667, 0.8333, 0.1088], ["Ga", 0.0, 0.0, 0.1088], ["Ga", 0.1667, 0.3333, 0.1088], ["Ga", 0.3333, 0.6667, 0.1088], ["Ga", 0.3333, 0.1667, 0.1088], ["Ga", 0.5, 0.5, 0.1088], ["Ga", 0.6667, 0.8333, 0.1088], ["Ga", 0.5, 0.0, 0.1088], ["Ga", 0.6667, 0.3333, 0.1088], ["Ga", 0.8333, 0.6667, 0.1088], ["Ga", 0.8333, 0.1667, 0.1088], ["N", 0.1667, 0.6667, 0.1222], ["N", 0.3333, 1.0, 0.1222], ["N", 0.1667, 0.1667, 0.1222], ["N", 0.3333, 0.5, 0.1222], ["N", 0.5, 0.8333, 0.1222], ["N", 0.5, 0.3333, 0.1222], ["N", 0.6667, 0.6667, 0.1222], ["N", 0.8333, 1.0, 0.1222], ["N", 0.6667, 0.1667, 0.1222], ["N", 0.8333, 0.5, 0.1222], ["N", 0.0, 0.8333, 0.1222], ["N", 1.0, 0.3333, 0.1222], ["Ga", 0.1667, 0.6667, 0.1632], ["Ga", 0.3333, 1.0, 0.1632], ["Ga", 0.1667, 0.1667, 0.1632], ["Ga", 0.3333, 0.5, 0.1632], ["Ga", 0.5, 0.8333, 0.1632], ["Ga", 0.5, 0.3333, 0.1632], ["Ga", 0.6667, 0.6667, 0.1632], ["Ga", 0.8333, 1.0, 0.1632], ["Ga", 0.6667, 0.1667, 0.1632], ["Ga", 0.8333, 0.5, 0.1632], ["Ga", 0.0, 0.8333, 0.1632], ["Ga", 1.0, 0.3333, 0.1632], ["N", 0.0, 0.5, 0.1766], ["N", 0.1667, 0.8333, 0.1766], ["N", 0.0, 0.0, 0.1766], ["N", 0.1667, 0.3333, 0.1766], ["N", 0.3333, 0.6667, 0.1766], ["N", 0.3333, 0.1667, 0.1766], ["N", 0.5, 0.5, 0.1766], ["N", 0.6667, 0.8333, 0.1766], ["N", 0.5, 0.0, 0.1766], ["N", 0.6667, 0.3333, 0.1766], ["N", 0.8333, 0.6667, 0.1766], ["N", 0.8333, 0.1667, 0.1766], ["Ga", 0.0, 0.5, 0.2176], ["Ga", 0.1667, 0.8333, 0.2176], ["Ga", 0.0, 0.0, 0.2176], ["Ga", 0.1667, 0.3333, 0.2176], ["Ga", 0.3333, 0.6667, 0.2176], ["Ga", 0.3333, 0.1667, 0.2176], ["Ga", 0.5, 0.5, 0.2176], ["Ga", 0.6667, 0.8333, 0.2176], ["Ga", 0.5, 0.0, 0.2176], ["Ga", 0.6667, 0.3333, 0.2176], ["Ga", 0.8333, 0.6667, 0.2176], ["Ga", 0.8333, 0.1667, 0.2176], ["N", 0.1667, 0.6667, 0.231], ["N", 0.3333, 1.0, 0.231], ["N", 0.1667, 0.1667, 0.231], ["N", 0.3333, 0.5, 0.231], ["N", 0.5, 0.8333, 0.231], ["N", 0.5, 0.3333, 0.231], ["N", 0.6667, 0.6667, 0.231], ["N", 0.8333, 1.0, 0.231], ["N", 0.6667, 0.1667, 0.231], ["N", 0.8333, 0.5, 0.231], ["N", 0.0, 0.8333, 0.231], ["N", 1.0, 0.3333, 0.231], ["H", 0.3333, 1.0, 0.2524], ["H", 0.1667, 0.1667, 0.2524], ["H", 0.3333, 0.5, 0.2524], ["H", 0.5, 0.8333, 0.2524], ["H", 0.6667, 0.6667, 0.2524], ["H", 0.6667, 0.1667, 0.2524], ["H", 0.8333, 0.5, 0.2524], ["H", 0.0, 0.8333, 0.2524], ["H", 1.0, 0.3333, 0.2524], ["O", 0.1445, 0.338, 0.6252], ["Al", 0.3007, 0.9945, 0.6399], ["Al", 0.4773, 0.326, 0.7587], ["O", 0.6704, 0.1812, 0.8887], ["Al", 0.1686, 0.6243, 0.6492], ["O", 0.5302, 0.2385, 0.6672], ["N", 0.2382, 0.4322, 0.8688], ["O", 0.4937, 0.9619, 0.8022], ["O", 0.721, 0.6848, 0.8154], ["O", 0.6711, 0.6226, 0.9119], ["O", 0.9869, 0.8142, 0.7664], ["N", 0.8428, 0.2041, 0.844], ["N", 0.5185, 0.0153, 0.9596], ["Al", 0.8797, 0.7864, 0.7395], ["Al", 0.6421, 0.6337, 0.7816], ["N", 0.8518, 0.1692, 0.6249], ["Al", 0.3496, 0.9995, 0.9498], ["O", 0.0896, 0.4469, 0.8213], ["Al", 0.0388, 0.6618, 0.7115], ["Al", 0.2703, 0.805, 0.8804], ["Al", 0.025, 0.8593, 0.6448], ["O", 0.8682, 0.5115, 0.8294], ["Al", 0.5737, 0.101, 0.737], ["O", 0.3202, 0.2225, 0.8741], ["O", 0.0163, 0.0928, 0.8022], ["O", 0.7085, 0.6616, 0.7474], ["O", 0.8323, 0.1578, 0.961], ["N", 0.4885, 0.3365, 0.7192], ["Al", 0.7753, 0.7454, 0.8868], ["O", 0.9605, 0.4207, 0.8793], ["Al", 0.3535, 0.4569, 0.7995], ["N", 0.994, 0.4753, 0.959], ["N", 0.5675, 0.229, 0.8191], ["N", 0.172, 0.0031, 0.6626], ["N", 0.5889, 0.6366, 0.6887], ["O", 0.1577, 0.4637, 0.9236], ["O", 0.6871, 0.866, 0.6284], ["Al", 0.8145, 0.1766, 0.6876], ["Al", 0.2055, 0.2625, 0.8537], ["Al", 0.1549, 0.6214, 0.9435], ["Y", 0.6039, 0.0687, 0.8429], ["Al", 0.1464, 0.8255, 0.7713], ["O", 0.7481, 0.4728, 0.6816], ["Al", 0.7589, 0.638, 0.6831], ["N", 0.004, 0.5103, 0.6297], ["Al", 0.6226, 0.3137, 0.6992], ["Al", 0.7055, 0.3033, 0.7891], ["N", 0.9574, 0.1242, 0.6771], ["O", 0.1697, 0.4816, 0.6701], ["N", 0.4603, 0.8966, 0.8761], ["O", 0.011, 0.2439, 0.7344], ["N", 0.1851, 0.6577, 0.8564], ["Al", 0.7572, 0.5768, 0.8394], ["Al", 0.3066, 0.8526, 0.7096], ["Al", 0.9078, 0.0907, 0.8285], ["Y", 0.0829, 0.7547, 0.8339], ["N", 0.2419, 0.9848, 0.7943], ["O", 0.1911, 0.6954, 0.9099], ["O", 0.3761, 0.7343, 0.7049], ["O", 0.2003, 0.9125, 0.8692], ["O", 0.8466, 0.737, 0.9583], ["Al", 0.4359, 0.0807, 0.7941], ["Al", 0.6054, 0.7415, 0.8312], ["O", 0.3702, 0.1654, 0.6225], ["O", 0.5739, 0.7477, 0.7742], ["Y", 0.6415, 0.1585, 0.6407], ["Al", 0.534, 0.7984, 0.8932], ["Al", 0.0038, 0.3205, 0.9437], ["O", 0.0234, 0.1078, 0.8601], ["O", 0.2108, 0.446, 0.7748], ["O", 0.6767, 0.8451, 0.9617], ["N", 0.2756, 0.2209, 0.7585], ["Al", 0.8485, 0.2395, 0.8838], ["Y", 0.5159, 0.8042, 0.6573], ["O", 0.5121, 0.5578, 0.9621], ["O", 0.1531, 0.1182, 0.7109], ["O", 0.0329, 0.0251, 0.9648], ["N", 0.3302, 0.6401, 0.6315], ["Y", 0.609, 0.7826, 0.7286], ["O", 0.1496, 0.8323, 0.624], ["Al", 0.6737, 0.9995, 0.95], ["Al", 0.1887, 0.1269, 0.7938], ["Al", 0.9386, 0.404, 0.8414], ["O", 0.4404, 0.6392, 0.9111], ["Al", 0.9045, 0.3358, 0.7382], ["O", 0.1231, 0.6752, 0.7901], ["O", 0.5856, 0.4623, 0.8509], ["Al", 0.1592, 0.1538, 0.674], ["O", 0.198, 0.8335, 0.9603], ["Al", 0.2558, 0.0606, 0.8909], ["O", 0.6987, 0.379, 0.6246], ["Al", 0.196, 0.3289, 0.7474], ["N", 0.4473, 0.9597, 0.6308], ["O", 0.4547, 0.4539, 0.6255], ["O", 0.9068, 0.7067, 0.7089], ["N", 0.5532, 0.206, 0.7648], ["N", 0.4044, 0.0357, 0.7173], ["Al", 0.9913, 0.075, 0.8968], ["O", 0.6362, 0.9496, 0.9152], ["O", 0.8683, 0.8948, 0.9084], ["O", 0.87, 0.7114, 0.8622], ["N", 0.5187, 0.45, 0.7874], ["O", 0.851, 0.9217, 0.7261], ["Al", 0.9811, 0.0879, 0.7153], ["O", 0.8756, 0.6865, 0.6515], ["Al", 0.991, 0.3336, 0.6417], ["O", 0.3057, 0.6323, 0.9618], ["O", 0.0448, 0.5045, 0.7203], ["O", 0.6433, 0.7681, 0.8685], ["Al", 0.2094, 0.1935, 0.9444], ["O", 0.9403, 0.1967, 0.9098], ["Al", 0.0728, 0.4937, 0.7871], ["O", 0.1704, 0.7812, 0.7347], ["Al", 0.6686, 0.687, 0.9456], ["O", 0.7041, 0.9321, 0.8187], ["Al", 0.8468, 0.0214, 0.6434], ["O", 0.3801, 0.0406, 0.9133], ["O", 0.3201, 0.1385, 0.9629], ["Al", 0.5968, 0.9076, 0.7857], ["N", 0.2938, 0.2841, 0.8192], ["O", 0.1371, 0.2943, 0.9629], ["Al", 0.1459, 0.5207, 0.8884], ["Al", 0.9769, 0.9036, 0.9385], ["O", 0.6776, 0.0206, 0.6723], ["O", 0.6122, 0.9724, 0.7503], ["Al", 0.3187, 0.1459, 0.7244], ["O", 0.1583, 0.716, 0.6814], ["N", 0.4229, 0.6158, 0.8221], ["Al", 0.4871, 0.3409, 0.8234], ["N", 0.7368, 0.2349, 0.7163], ["N", 0.3216, 0.3346, 0.6695], ["Al", 0.2585, 0.5587, 0.8404], ["Al", 0.2189, 0.5495, 0.7048], ["Al", 0.438, 0.4509, 0.6994], ["O", 0.2982, 0.459, 0.7201], ["Al", 0.2992, 0.4565, 0.6444], ["Al", 0.535, 0.0324, 0.904], ["N", 0.8848, 0.375, 0.7745], ["O", 0.8566, 0.3239, 0.6656], ["Y", 0.4471, 0.4533, 0.8884], ["N", 0.1267, 0.0562, 0.9161], ["Al", 0.8394, 0.4808, 0.6491], ["Al", 0.3403, 0.5188, 0.9391], ["O", 0.3356, 0.3586, 0.9281], ["O", 0.9561, 0.9569, 0.6261], ["Al", 0.4436, 0.3089, 0.6465]]}, "definitions": "The barrier for holes is the channel's valence edge less the insulator's, and that for electrons is the insulator's conduction edge less the channel's. By our own rule, the glass's valence edge passes over one filled level for every 20 anions, which in oxides usually puts it 0.2 to 0.7 eV under the highest, and with nitrogen can put it further. Its conduction edge passes over up to as many empty levels that are spread over fewer than ten atoms.", "run_times": ["r²SCAN and HSE06 on the channel's crystal (4 atoms): 11 s on 16 vCPUs (Intel Xeon).", "melt, quench and vibrations of the glass with PET-MAD, 6 runs (129 atoms): 2,874 to 3,002 s each on 4 vCPUs (AMD EPYC).", "r²SCAN relaxation of the glass in the DFT code, 6 runs (129 atoms): 122 to 283 s each on 16 vCPUs (AMD EPYC).", "levels of the glass in the DFT code, once with HSE06 and twice with dielectric-dependent PBE0, 6 runs (129 atoms): 175 to 355 s each on 16 vCPUs (AMD EPYC).", "melt and quench of the insulator on the channel with PET-MAD, 10 runs (314 atoms): 881 to 1,999 s each on 16 vCPUs (AMD EPYC, Intel Xeon).", "r²SCAN relaxation of the stack in the DFT code, 10 runs (404 atoms): 421 to 1,087 s each on 16 vCPUs (Intel Xeon)."]}